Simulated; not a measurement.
{"formula": "Mg3Ta2O8", "space_group": "C2/c", "property": "Seebeck coefficient against doping and temperature", "of": {"carriers": "electrons"}, "method": {"name": "Boltzmann equation at a constant relaxation time, on HSE06's bands with spin–orbit coupling, as our own script fitted them to its levels and r²SCAN's", "program": "The DFT code and BoltzTraP2 26.3.1", "known_error": "In our only tests with gaps over 1 eV in r²SCAN, on three oxides and TiCoSb, whose gaps reach 2.2 eV, it fell short of all 14 measured coefficients, typically by a third. Our checks add no k-points between the lines that a note describes, so a value can occasionally be off by several times what they show, above all where many bands cross near an edge, as in a supercell."}, "notes": ["Each mass is that of one parabolic band with as many electrons and the same conductivity or Seebeck coefficient.", "The values without an axis are for grains of all orientations side by side. In so low a symmetry the axes are the conductivity's principal ones, which are found anew at each doping and temperature.", "While one sign of carrier conducts, the coefficient depends on how the relaxation time changes with energy, and not on its length. The second set of values has scattering in proportion to the density of states, which in doped crystals missed measurements by more, nearly always falling short, and sometimes had the wrong sign.", "Doping only moves the Fermi level in the static crystal's bands, which is crude at 10²¹ per cm³. Phonon drag and polarons are left out, and whether the crystal can be so doped or so heated isn't calculated.", "The remaining notes are on the crystal's structure and ground state.", "In a wide-gap oxide of Ti, V, Nb, Ta, Mo or W, the gap in r²SCAN is typically 0 to 15% below the measured edge of absorption, by our tests."], "caution": "Some of these results are doubtful; see the notes after them.", "structure": {"cell": {"a": 8.895, "b": 8.407, "c": 9.479, "beta": 115.39}, "sites": [["Mg", "4e", 0, 0.2439, 0.25], ["Mg", "8f", 0.1576, 0.4708, 0.9941], ["Ta", "8f", 0.0821, 0.1421, 0.6271], ["O", "8f", 0.0358, 0.1002, 0.105], ["O", "8f", 0.0579, 0.3624, 0.582], ["O", "8f", 0.1488, 0.1423, 0.8548], ["O", "8f", 0.1966, 0.383, 0.3506]], "relaxed_in": "r²SCAN", "starting_structure": "a guess, made by putting other elements into another crystal's structure, and relaxing or resizing it with learned potentials"}, "values": {"net_doping_per_cm3": [1e+18, 1e+19, 1e+20, 1e+21], "seebeck_coefficient_microvolt_per_K": {"300 K": [-760, -562, -363, -165], "600 K": [-816, -617, -419, -220], "900 K": [-848, -650, -452, -253]}, "seebeck_coefficient_with_scattering_by_density_of_states_microvolt_per_K": {"300 K": [-740, -542, -343, -144], "600 K": [-798, -600, -402, -204], "900 K": [-837, -638, -440, -242]}, "seebeck_coefficient_by_axis_microvolt_per_K": {"best conducting": {"300 K": [-745, -546, -348, -146], "600 K": [-793, -595, -396, -196], "900 K": [-827, -628, -430, -231]}, "second": {"300 K": [-787, -588, -390, -193], "600 K": [-835, -636, -438, -238], "900 K": [-860, -662, -463, -264]}, "third": {"300 K": [-784, -585, -388, -197], "600 K": [-854, -656, -458, -261], "900 K": [-883, -684, -486, -287]}}, "conductivity_over_relaxation_time_1e18_per_ohm_m_s": {"300 K": [0.0035, 0.035, 0.35, 3.1], "600 K": [0.0022, 0.022, 0.22, 2.0], "900 K": [0.0016, 0.016, 0.16, 1.5]}, "conductivity_over_relaxation_time_by_axis_1e18_per_ohm_m_s": {"best conducting": {"300 K": [0.0067, 0.067, 0.66, 5.7], "600 K": [0.0036, 0.036, 0.36, 3.2], "900 K": [0.0024, 0.023, 0.23, 2.1]}, "second": {"300 K": [0.0026, 0.026, 0.26, 2.5], "600 K": [0.002, 0.02, 0.2, 1.9], "900 K": [0.0015, 0.015, 0.15, 1.5]}, "third": {"300 K": [0.0013, 0.013, 0.13, 1.2], "600 K": [0.0011, 0.011, 0.11, 1.1], "900 K": [0.00094, 0.0094, 0.094, 0.92]}}, "fermi_level_above_the_conduction_band_bottom_eV": {"300 K": [-0.18, -0.12, -0.06, 0.01], "600 K": [-0.41, -0.29, -0.17, -0.05], "900 K": [-0.66, -0.48, -0.3, -0.11]}, "conductivity_mass_in_electron_masses": {"300 K": [8.0, 8.0, 8.1, 9.0], "600 K": [13, 13, 13, 14], "900 K": [18, 18, 18, 19]}, "seebeck_mass_in_electron_masses": {"300 K": [7.9, 7.9, 7.8, 7.0], "600 K": [6.1, 6.1, 6.0, 5.7], "900 K": [5.2, 5.2, 5.2, 5.0]}, "highest_power_factor_over_relaxation_time_1e10_W_per_m_K2_s": {"300 K": 8.7, "600 K": 9.9, "900 K": 9.7}, "doping_at_that_power_factor_per_cm3": {"300 K": 8e+20, "600 K": 1e+21, "900 K": 1e+21}, "seebeck_coefficient_at_that_power_factor_microvolt_per_K": {"300 K": -188, "600 K": -220, "900 K": -253}, "gap_of_these_bands_eV": 6.23}, "ground_state": {"method": "r²SCAN", "program": "dft", "energy_above_hull_meV_per_atom": 57, "magnetic_order": "none"}, "notes_on_the_results": {"notes": ["The electrons are so heavy that they may hop rather than move in bands, which the calculation assumes.", "The bands are r²SCAN's, corrected by a fit to HSE06's own levels at 36 k-points. Near the edges the fit misses a point that is left out of it by about 2 meV, on average.", "The bands have a gap of 6.23 eV, against a gap of 5.09 eV in r²SCAN with spin–orbit coupling.", "Within 0.3 eV of their bottom, the conduction bands have minima at Γ (one valley), at the zone-boundary point k = (0, 0, 0.5) (one valley, 0.03 eV higher), at the zone-boundary point k = (0.5, 0.5, −0.5) (2 valleys, 0.11 eV higher) and at a point near k = (0.31, 0, 0.33) (2 valleys, 0.12 eV higher). Here k is in the reciprocal axes of the conventional cell. Valleys with a barrier of under 15 meV between them count as one. Where two bands cross, the interpolation can make the crossing look like a valley.", "The sums count the calculated bands' states within 1.2 eV of the band edges, with BoltzTraP2's limit on the Fermi function's argument (fd._FD_XMAX) set to 60. For the second set, our script finds the mean squared velocity at each energy in bins of 0.005 meV, on up to eight randomly shifted k-meshes.", "BoltzTraP2 interpolated the bands from 351 k-points that symmetry leaves distinct, and misses further points near the edges by about 1 meV. The crystal's lattice planes lie up to 8.6 Å apart, so each k-point near a band edge was put on a line of 16 across the zone, at right angles to those planes. As a check, the sums were repeated with lines of half as many, and with a Fourier series that is smoother from one line to the next, each time with other random shifts. That changes the given tables of Seebeck coefficients and conductivities by 3% or less, with a coefficient's size taken as at least 86 μV/K and at most 500.", "The highest power factor is sought among the dopings of 10¹⁷ to 10²¹ per cm³ that give the coefficient the carriers' own sign, and leave the Fermi level within 0.5 eV of the gap. At 600 and 900 K it is still rising at one of those limits."]}, "run_times": {"this_property": ["r²SCAN+SOC single point with band energies, 4 runs (26 atoms, 32 k-points): from 16 s (bands at 6 k-points) to 43 s (bands at 69 k-points) on 16 vCPUs (AMD EPYC), summing to 1.9 min.", "Gaussian-process model of a hybrid's correction to the bands, 3 runs: 2 s each on 4 vCPUs (AMD EPYC), summing to 6 s.", "HSE06+SOC single point with band energies, 4 runs (26 atoms, 12 k-points, light settings): from 51 s to 80 s (both of those: bands at 9 k-points) on 32 vCPUs (AMD EPYC), summing to 4.4 min.", "r²SCAN+SOC single point with band energies, 4 runs (26 atoms, 32 k-points): from 47 s to 1.9 min (both of those: bands at 68 k-points) on 16 vCPUs (Intel Xeon), summing to 5.2 min.", "BoltzTraP2, band interpolation and Boltzmann transport, 3 runs (26 atoms, 29 bands): from 47 s to 53 s (both of those: 351 irreducible k-points) on 4 vCPUs (AMD EPYC), summing to 2.5 min.", "BoltzTraP2, band interpolation and search for valleys (26 atoms, 29 bands, 84 irreducible k-points): 2 s on 4 vCPUs (AMD EPYC).", "Together these used 4.4 vCPU-hours."]}}